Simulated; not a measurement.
{"formula": "CaMg4", "space_group": "I4/m", "property": "plasma frequency and Fermi velocity", "method": {"name": "r²SCAN", "program": "The DFT code and BoltzTraP2 26.3.1", "known_error": "In our tests on 28 metals, its plasma frequencies missed the measured ones by 13% in the median and were mostly too high, most of all in the magnets Fe and FeSn, at 1.7 and 2.6 times the measured."}, "notes": ["BoltzTraP2 interpolated the bands from 644 irreducible k-points. The sums over the Fermi surface are at 300 K, without spin–orbit coupling. The plasma frequency is Drude's, unscreened. All electrons are taken to have one mean free path λ, which isn't calculated. Correlations that make electrons heavier are left out."], "values": {"plasma_frequency_eV": 5.41, "rms_fermi_velocity_1e5_m_per_s": 8.06, "resistivity_times_mean_free_path_1e-16_ohm_m2": 14.3, "lowest_plasma_frequency_eV": 4.96, "highest_plasma_frequency_eV": 5.62, "resistivity_times_mean_free_path_along_best_axis_1e-16_ohm_m2": 13.5, "resistivity_times_mean_free_path_along_worst_axis_1e-16_ohm_m2": 16.2}, "structure": {"cell": {"a": 7.131, "c": 5.092}, "sites": [["Ca", "2a", 0, 0, 0], ["Mg", "8h", 0.1977, 0.4338, 0]], "relaxed_in": "r²SCAN", "starting_structure": "a calculated one from the Alexandria database"}, "ground_state": {"method": "r²SCAN", "program": "dft", "energy_above_hull_meV_per_atom": 67, "magnetic_order": "none"}, "notes_on_the_results": {"notes": ["The plasma frequency is 5.62 eV in the ab plane and 4.96 along c, with a root mean square of 5.41. On their own k-mesh, these sums have 0.45 states per eV and atom at the Fermi level.", "The resistivity times λ is 13.5 × 10⁻¹⁶ Ω m² in the ab plane and 16.2 along c, with a harmonic mean of 14.3."]}, "run_times": {"this_property": ["r²SCAN single point with band energies, 2 runs (5 atoms, 320 k-points): 14 s (bands at 282 k-points) and 18 s (bands at 94 k-points) on 4 vCPUs (Intel Xeon).", "r²SCAN single point with band energies, 3 runs (5 atoms, 320 k-points): from 6 s (bands at 320 k-points) to 8 s (bands at 644 k-points) on 16 vCPUs, summing to 22 s.", "BoltzTraP2, band interpolation and Boltzmann transport, 3 runs (5 atoms, 6 bands): from 13 s (94 irreducible k-points) to 15 s (644 irreducible k-points) on 4 vCPUs (Intel Xeon), summing to 43 s.", "Together these used 11 vCPU-minutes."]}}